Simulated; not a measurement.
{"formula": "C16H15F6N2P", "space_group": "P-1", "property": "Bader charges", "method": {"name": "r²SCAN+rVV10, with Bader's analysis of the density", "program": "our DFT code", "known_error": "In our tests on over 100 crystals, our DFT code's and VASP's mean charges of an element differed by 0.01 e in the median, and by about 0.3 e at most, in perchlorates, where our DFT code's match a calculation with all the electrons."}, "notes": ["Sites are numbered by element in the order of the structure's list, and are given only where an element's atoms differ by 0.05 e or more.", "A Bader charge is not an oxidation state: in a salt it's usually smaller, and in an alloy it also counts how the atoms share the space.", "Our own script averages the atoms' charges, and gives any maximum of the density on a bond between two like atoms of a non-metal or metalloid to those atoms.", "The remaining notes are on the crystal's structure and ground state.", "In a crystal of molecules, the gap in r²SCAN+rVV10 was typically 35 to 45% narrower than by G₀W₀ in our tests."], "structure": {"cell": {"a": 8.977, "b": 9.894, "c": 9.956, "alpha": 111.04, "beta": 92.07, "gamma": 109.3}, "sites": [["C", "2i", 0.0386, 0.4536, 0.1784], ["C", "2i", 0.0434, 0.5982, 0.1865], ["C", "2i", 0.1588, 0.401, 0.1252], ["C", "2i", 0.1608, 0.8406, 0.1413], ["C", "2i", 0.1672, 0.691, 0.1417], ["C", "2i", 0.181, 0.4219, 0.482], ["C", "2i", 0.2083, 0.3478, 0.5699], ["C", "2i", 0.2839, 0.4942, 0.0813], ["C", "2i", 0.2891, 0.639, 0.0899], ["C", "2i", 0.2843, 0.5715, 0.5058], ["C", "2i", 0.3169, 0.0036, 0.3996], ["C", "2i", 0.3391, 0.4241, 0.6839], ["C", "2i", 0.379, 0.1, 0.2322], ["C", "2i", 0.4158, 0.6449, 0.6181], ["C", "2i", 0.4363, 0.1454, 0.4654], ["C", "2i", 0.4441, 0.5726, 0.7078], ["H", "2i", 0.0527, 0.3626, 0.7769], ["H", "2i", 0.061, 0.6188, 0.7892], ["H", "2i", 0.0445, 0.8478, 0.1607], ["H", "2i", 0.078, 0.3629, 0.3951], ["H", "2i", 0.1278, 0.2306, 0.5496], ["H", "2i", 0.1535, 0.2868, 0.1156], ["H", "2i", 0.1813, 0.8509, 0.0376], ["H", "2i", 0.2528, 0.9211, 0.444], ["H", "2i", 0.261, 0.6296, 0.4383], ["H", "2i", 0.3754, 0.4512, 0.0366], ["H", "2i", 0.3604, 0.3662, 0.7525], ["H", "2i", 0.3855, 0.7103, 0.0537], ["H", "2i", 0.3815, 0.1098, 0.1279], ["H", "2i", 0.4505, 0.3701, 0.2077], ["H", "2i", 0.4942, 0.2093, 0.5778], ["P", "2i", 0.2312, 0.0008, 0.7878], ["N", "2i", 0.2837, 0.9782, 0.2548], ["N", "2i", 0.4729, 0.2047, 0.3596], ["F", "2i", 0.0667, 0.938, 0.8449], ["F", "2i", 0.165, 0.851, 0.6342], ["F", "2i", 0.1566, 0.0963, 0.7214], ["F", "2i", 0.3075, 0.9066, 0.8559], ["F", "2i", 0.3007, 0.1517, 0.9423], ["F", "2i", 0.3968, 0.0644, 0.7316]], "relaxed_in": "r²SCAN+rVV10", "starting_structure": "a measured one from the Crystallography Open Database"}, "values": {"mean_charges_e": {"C": 0.14, "H": 0.1, "P": 3.99, "N": -1.34, "F": -0.83}, "charges_of_unlike_sites_e": {"C1": -0.04, "C2": -0.04, "C3": -0.04, "C4": 0.32, "C5": -0.02, "C6": -0.02, "C7": -0.03, "C8": -0.04, "C9": -0.04, "C10": 0.0, "C11": 0.42, "C12": -0.03, "C13": 1.09, "C14": 0.31, "C15": 0.42, "C16": -0.01, "H1": 0.06, "H2": 0.06, "H3": 0.1, "H4": 0.09, "H5": 0.08, "H6": 0.08, "H7": 0.1, "H8": 0.17, "H9": 0.08, "H10": 0.04, "H11": 0.07, "H12": 0.07, "H13": 0.21, "H14": 0.07, "H15": 0.15}, "mean_basin_volumes_Å3": {"C": 10.6, "H": 6.2, "P": 2.2, "N": 11.1, "F": 15.0}}, "ground_state": {"method": "r²SCAN+rVV10", "program": "our DFT code", "energy_above_hull_meV_per_atom": 164, "magnetic_order": "none"}, "notes_on_the_results": {"notes": ["The remaining notes are on the crystal's structure and ground state.", "Its volume ends 5% smaller than in the measured structure from which it began. The calculation leaves out thermal and zero-point expansion."]}, "run_times": {"this_property": ["Our DFT code, r²SCAN+rVV10 single point with Bader charges (80 atoms, 64 k-points): 2.7 min on 16 vCPUs (Intel Xeon)."]}}